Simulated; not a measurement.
{"formula": "Na3BO3", "space_group": "P2_1/c", "property": "phonon spectrum", "method": {"name": "harmonic phonons by finite displacements in r²SCAN", "program": "The DFT code for the forces and phonopy 4.13 for the interpolation, with our own scripts for the force constants and sums", "known_error": "In our tests of r²SCAN on insulators without moments, the highest optical frequency at Γ, without any longitudinal shift, was typically 1.3% from the measured one (91 crystals) and the entropy at 298 K 1.2% (62), with nine in ten within about 6 and 4%, but one soft polar mode was 30% too low."}, "notes": ["The force constants are from frozen waves at 8 distinct wavevectors, on a superlattice that is at least 11 Å across.", "The LO–TO splitting is from Born charges and ε∞ found by perturbation theory with r²SCAN.", "The optical frequencies at Γ are without the shift of the longitudinal modes.", "The sums over the modes are given whether or not the crystal survives to each temperature, and leave out anharmonicity and thermal expansion.", "An instability between the calculated wavevectors could be missed, as could a weak one to a uniform strain.", "The Debye temperature is that of a Debye spectrum with the same mean frequency, and can lie far from the usual one, which rests on the sound waves.", "The dispersion's lines are in the reciprocal axes of the conventional cell, and run from Γ up to the wave that doubles the primitive cell. A point with * is interpolated, which is least sure for the lowest branches, and can make a real mode imaginary. At ζ = 0 the longitudinal modes have their shift for that direction.", "Wavevectors q are in the reciprocal axes of the conventional cell.", "The remaining notes are on the crystal's structure and ground state.", "The gap in r²SCAN is typically 20 to 30% too narrow, by our tests."], "structure": {"cell": {"a": 5.661, "b": 7.408, "c": 9.535, "beta": 123.45}, "sites": [["Na", "4e", 0.0471, 0.1503, 0.4292], ["Na", "4e", 0.2073, 0.5266, 0.4543], ["Na", "4e", 0.4019, 0.2197, 0.2763], ["B", "4e", 0.2795, 0.6608, 0.8461], ["O", "4e", 0.0589, 0.6484, 0.8702], ["O", "4e", 0.2521, 0.5828, 0.7058], ["O", "4e", 0.4853, 0.2331, 0.0473]], "relaxed_in": "r²SCAN", "starting_structure": "a measured one from the Crystallography Open Database"}, "values": {"has_imaginary_modes": false, "highest_frequency_cm-1": 1313, "optical_frequencies_at_gamma_cm-1": [68, 78, 107, 110, 114, 131, 141, 141, 143, 148, 155, 156, 165, 172, 174, 177, 178, 180, 180, 184, 186, 192, 201, 203, 207, 207, 214, 216, 216, 217, 225, 230, 233, 237, 241, 244, 247, 252, 253, 259, 261, 265, 265, 270, 271, 271, 275, 286, 290, 296, 299, 302, 322, 331, 333, 335, 342, 579, 580, 584, 592, 597, 598, 599, 603, 783, 785, 793, 798, 903, 906, 907, 907, 1197, 1201, 1212, 1216, 1227, 1229, 1235, 1283], "highest_longitudinal_frequency_at_gamma_cm-1": 1313, "frequencies_at_zone_boundary_cm-1": {"q = (0, 1/2, 0)": [58, 58, 63, 63, 92, 92, 124, 124, 129, 129, 136, 136, 149, 149, 156, 156, 169, 169, 175, 175, 186, 186, 190, 190, 192, 192, 197, 197, 207, 207, 219, 219, 221, 221, 227, 227, 237, 237, 247, 247, 251, 251, 257, 257, 267, 267, 278, 278, 289, 289, 292, 292, 304, 304, 314, 314, 325, 325, 374, 374, 579, 579, 588, 588, 598, 598, 602, 602, 786, 786, 797, 797, 904, 904, 908, 908, 1198, 1198, 1215, 1215, 1231, 1231, 1273, 1273], "q = (0, 0, 1/2)": [62, 62, 73, 73, 94, 94, 105, 105, 130, 130, 140, 140, 155, 155, 156, 156, 166, 166, 173, 173, 180, 180, 185, 185, 198, 198, 200, 200, 208, 208, 217, 217, 226, 226, 227, 227, 246, 246, 250, 250, 255, 255, 266, 266, 268, 268, 278, 278, 281, 281, 290, 290, 298, 298, 325, 325, 336, 336, 345, 345, 582, 582, 586, 586, 598, 598, 601, 601, 785, 785, 796, 796, 904, 904, 907, 907, 1207, 1207, 1212, 1212, 1224, 1224, 1294, 1294], "q = (1/2, 1/2, 1/2)": [71, 71, 92, 92, 110, 110, 122, 122, 134, 134, 138, 138, 156, 156, 158, 158, 164, 164, 177, 177, 181, 181, 194, 194, 202, 202, 209, 209, 214, 214, 214, 214, 224, 224, 230, 230, 232, 232, 250, 250, 255, 255, 258, 258, 268, 268, 273, 273, 287, 287, 293, 293, 304, 304, 306, 306, 326, 326, 334, 334, 584, 584, 586, 586, 594, 594, 597, 597, 784, 784, 795, 795, 905, 905, 909, 909, 1209, 1209, 1231, 1231, 1251, 1251, 1273, 1273], "q = (0, 1/2, 1/2)": [73, 73, 74, 74, 98, 98, 101, 101, 129, 129, 133, 133, 144, 144, 159, 159, 176, 176, 178, 178, 189, 189, 189, 189, 196, 196, 198, 198, 209, 209, 213, 213, 222, 222, 227, 227, 227, 227, 237, 237, 252, 252, 261, 261, 270, 270, 272, 272, 296, 296, 296, 296, 309, 309, 312, 312, 342, 342, 347, 347, 583, 583, 584, 584, 600, 600, 600, 600, 785, 785, 797, 797, 904, 904, 908, 908, 1205, 1205, 1212, 1212, 1227, 1227, 1280, 1280], "q = (1/2, 0, 1/2)": [75, 75, 93, 93, 105, 105, 126, 126, 136, 136, 148, 148, 151, 151, 158, 158, 164, 164, 174, 174, 180, 180, 185, 185, 194, 194, 204, 204, 215, 215, 219, 219, 227, 227, 231, 231, 237, 237, 248, 248, 259, 259, 260, 260, 273, 273, 274, 274, 282, 282, 289, 289, 299, 299, 306, 306, 324, 324, 335, 335, 583, 583, 586, 586, 594, 594, 598, 598, 784, 784, 795, 795, 906, 906, 908, 908, 1214, 1214, 1228, 1228, 1248, 1248, 1285, 1285], "q = (1/2, 1/2, 0)": [76, 76, 102, 102, 115, 115, 123, 123, 132, 132, 137, 137, 140, 140, 149, 149, 167, 167, 172, 172, 179, 179, 192, 192, 204, 204, 208, 208, 217, 217, 221, 221, 226, 226, 234, 234, 242, 242, 249, 249, 254, 254, 258, 258, 269, 269, 272, 272, 275, 275, 292, 292, 303, 303, 315, 315, 324, 324, 327, 327, 583, 583, 588, 588, 592, 592, 600, 600, 785, 785, 795, 795, 905, 905, 909, 909, 1201, 1201, 1222, 1222, 1258, 1258, 1279, 1279], "q = (1/2, 0, 0)": [80, 86, 90, 92, 101, 111, 117, 120, 123, 135, 137, 137, 145, 150, 152, 157, 168, 176, 180, 181, 187, 189, 198, 199, 202, 202, 204, 207, 208, 210, 215, 216, 221, 225, 230, 232, 240, 243, 246, 248, 251, 256, 258, 266, 267, 268, 277, 281, 282, 284, 286, 292, 294, 301, 305, 317, 320, 322, 327, 331, 584, 585, 586, 587, 590, 595, 596, 601, 783, 785, 794, 796, 906, 906, 908, 909, 1205, 1215, 1218, 1229, 1246, 1247, 1278, 1298]}, "dispersion_cm-1": {"(ζ, 0, 0)": {"ζ = 0": [0, 0, 0, 68, 78, 107, 110, 115, 131, 141, 141, 143, 148, 155, 156, 165, 172, 177, 178, 179, 180, 184, 186, 189, 192, 201, 203, 207, 209, 214, 215, 216, 217, 225, 230, 233, 237, 241, 244, 248, 252, 255, 259, 264, 265, 265, 270, 271, 275, 286, 288, 290, 296, 302, 322, 324, 331, 333, 342, 373, 579, 580, 584, 592, 598, 598, 599, 603, 783, 788, 793, 798, 903, 907, 907, 907, 1201, 1213, 1216, 1224, 1227, 1235, 1283, 1289], "ζ = 1/4*": [53, 54, 78, 79, 99, 104, 107, 124, 127, 138, 142, 144, 147, 151, 156, 166, 167, 174, 176, 179, 181, 185, 189, 191, 196, 199, 200, 202, 210, 210, 215, 220, 222, 228, 233, 235, 237, 240, 248, 251, 254, 254, 259, 265, 270, 271, 274, 274, 278, 280, 282, 291, 295, 300, 314, 316, 326, 329, 335, 357, 582, 584, 586, 588, 593, 597, 597, 600, 784, 785, 794, 796, 904, 906, 908, 908, 1208, 1215, 1216, 1221, 1234, 1247, 1285, 1286], "ζ = 1/2": [80, 86, 90, 92, 101, 111, 117, 120, 123, 135, 137, 137, 145, 150, 152, 157, 168, 176, 180, 181, 187, 189, 198, 199, 202, 202, 204, 207, 208, 210, 215, 216, 221, 225, 230, 232, 240, 243, 246, 248, 251, 256, 258, 266, 267, 268, 277, 281, 282, 284, 286, 292, 294, 301, 305, 317, 320, 322, 327, 331, 584, 585, 586, 587, 590, 595, 596, 601, 783, 785, 794, 796, 906, 906, 908, 909, 1205, 1215, 1218, 1229, 1246, 1247, 1278, 1298]}, "(0, ζ, 0)": {"ζ = 0": [0, 0, 0, 68, 79, 107, 110, 114, 131, 141, 141, 143, 148, 155, 156, 166, 174, 177, 178, 179, 180, 181, 184, 186, 192, 201, 203, 207, 207, 214, 216, 216, 217, 225, 230, 233, 237, 241, 244, 247, 252, 253, 259, 261, 265, 270, 271, 271, 275, 279, 286, 296, 299, 302, 313, 331, 331, 335, 342, 392, 579, 580, 584, 592, 597, 598, 599, 603, 785, 791, 793, 798, 903, 907, 907, 907, 1197, 1201, 1213, 1217, 1227, 1229, 1269, 1283], "ζ = 1/4*": [34, 37, 62, 72, 75, 98, 104, 122, 128, 128, 145, 148, 151, 153, 154, 164, 170, 173, 174, 176, 185, 185, 187, 188, 190, 200, 200, 204, 206, 215, 215, 217, 218, 219, 225, 233, 234, 239, 242, 250, 250, 253, 259, 260, 264, 270, 275, 276, 283, 285, 286, 295, 299, 308, 312, 318, 329, 331, 356, 387, 579, 580, 585, 591, 597, 598, 600, 603, 785, 789, 795, 798, 903, 905, 907, 908, 1197, 1200, 1212, 1221, 1222, 1233, 1270, 1279], "ζ = 1/2": [58, 58, 63, 63, 92, 92, 124, 124, 129, 129, 136, 136, 149, 149, 156, 156, 169, 169, 175, 175, 186, 186, 190, 190, 192, 192, 197, 197, 207, 207, 219, 219, 221, 221, 227, 227, 237, 237, 247, 247, 251, 251, 257, 257, 267, 267, 278, 278, 289, 289, 292, 292, 304, 304, 314, 314, 325, 325, 374, 374, 579, 579, 588, 588, 598, 598, 602, 602, 786, 786, 797, 797, 904, 904, 908, 908, 1198, 1198, 1215, 1215, 1231, 1231, 1273, 1273]}, "(0, 0, ζ)": {"ζ = 0": [0, 0, 0, 68, 78, 107, 110, 115, 131, 141, 142, 143, 148, 155, 156, 165, 172, 177, 178, 179, 180, 184, 184, 187, 192, 201, 203, 207, 212, 214, 215, 216, 224, 225, 230, 233, 239, 241, 244, 252, 252, 259, 260, 263, 265, 265, 270, 271, 275, 286, 290, 296, 299, 302, 322, 331, 333, 335, 342, 356, 579, 580, 584, 592, 597, 598, 599, 603, 783, 789, 793, 798, 903, 907, 907, 907, 1197, 1201, 1213, 1216, 1227, 1235, 1283, 1300], "ζ = 1/4*": [34, 36, 56, 80, 86, 96, 105, 113, 122, 138, 139, 147, 152, 156, 157, 164, 168, 172, 176, 178, 182, 184, 184, 189, 190, 199, 200, 204, 206, 212, 214, 219, 221, 225, 227, 237, 239, 246, 248, 251, 254, 256, 261, 265, 266, 269, 272, 274, 277, 284, 290, 296, 298, 299, 323, 329, 335, 336, 341, 353, 580, 582, 583, 590, 597, 599, 599, 603, 784, 787, 794, 797, 903, 906, 907, 907, 1199, 1205, 1214, 1216, 1221, 1232, 1287, 1299], "ζ = 1/2": [62, 62, 73, 73, 94, 94, 105, 105, 130, 130, 140, 140, 155, 155, 156, 156, 166, 166, 173, 173, 180, 180, 185, 185, 198, 198, 200, 200, 208, 208, 217, 217, 226, 226, 227, 227, 246, 246, 250, 250, 255, 255, 266, 266, 268, 268, 278, 278, 281, 281, 290, 290, 298, 298, 325, 325, 336, 336, 345, 345, 582, 582, 586, 586, 598, 598, 601, 601, 785, 785, 796, 796, 904, 904, 907, 907, 1207, 1207, 1212, 1212, 1224, 1224, 1294, 1294]}}, "density_of_states": {"bin_width_cm-1": 100, "percent_of_modes": [6, 25, 32, 9, 0, 9, 1, 5, 0, 5, 0, 0, 9, 0]}, "mean_frequency_cm-1": 406, "mean_frequency_by_element_cm-1": {"Na": 210, "B": 888, "O": 442}, "debye_temperature_of_the_mean_frequency_K": 779, "widest_gap_cm-1": 288, "branch_groups": [{"branches": 60, "range_cm-1": [0, 392], "kinetic_energy_percent": {"Na": 60, "O": 36}}, {"branches": 8, "range_cm-1": [579, 603], "kinetic_energy_percent": {"O": 92}}, {"branches": 4, "range_cm-1": [783, 798], "kinetic_energy_percent": {"B": 81, "O": 19}}, {"branches": 4, "range_cm-1": [903, 909], "kinetic_energy_percent": {"O": 99}}, {"branches": 8, "range_cm-1": [1197, 1313], "kinetic_energy_percent": {"B": 73, "O": 27}}], "zero_point_energy_meV_per_atom": 75.5, "vibrational_free_energy_meV_per_atom": {"50 K": 75, "100 K": 74, "200 K": 64, "298 K": 47, "600 K": -42, "1000 K": -212}, "vibrational_entropy_J_per_K_mol_atoms": {"50 K": 1.1, "100 K": 5.1, "200 K": 13.6, "298 K": 20.4, "600 K": 34.8, "1000 K": 46.6}, "isochoric_heat_capacity_J_per_K_mol_atoms": {"50 K": 2.9, "100 K": 9.0, "200 K": 15.4, "298 K": 18.4, "600 K": 22.3, "1000 K": 23.8}, "isochoric_specific_heat_at_298_K_J_per_g_K": 1.01, "mean_on_site_force_constant_N_per_m": {"Na": 67, "B": 601, "O": 281}, "rms_displacement_along_one_axis_at_298_K_Å": {"Na": 0.116, "B": 0.089, "O": 0.113}, "rms_displacement_along_one_axis_at_0_K_Å": {"Na": 0.064, "B": 0.055, "O": 0.064}, "rms_displacement_by_axis_at_298_K_Å": {"Na": {"a": 0.107, "b": 0.114, "c": 0.119}, "B": {"a": 0.086, "b": 0.089, "c": 0.091}, "O": {"a": 0.099, "b": 0.116, "c": 0.113}}}, "ground_state": {"method": "r²SCAN", "program": "dft", "energy_above_hull_meV_per_atom": 0, "magnetic_order": "none"}, "notes_on_the_results": {"notes": ["The zone's boundary is listed only where a wave doubles the cell. The softest mode there has 53% of its kinetic energy on Na and 40% on O, and moves the atoms mostly along c."]}, "run_times": {"this_property": ["r²SCAN single point (28 atoms, 32 k-points): 17 s on 4 vCPUs (AMD EPYC).", "r²SCAN single point, 190 runs: from 7 s (28 atoms, 32 k-points) to 32 s (56 atoms, 16 k-points) on 16 vCPUs, summing to 47 min.", "r²SCAN DFPT permittivity and Born charges with their ground state (28 atoms, 36 k-points, further k-points of its own for the field's response): 28 s on 16 vCPUs (Intel Xeon).", "phonopy, phonon spectrum and thermal properties from given force constants (28 atoms): 8 s on 4 vCPUs (AMD EPYC).", "phonopy, phonon density of states from given force constants (28 atoms): 4 s on 4 vCPUs (AMD EPYC).", "phonopy, phonon dispersion from given force constants (28 atoms): 2 s on 4 vCPUs (AMD EPYC).", "Together these used 13 vCPU-hours."]}}